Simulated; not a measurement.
{"formula": "BaGeOF4", "space_group": "Pbcm", "property": "point defect", "of": {"defect": "N on O's site"}, "method": {"name": "HSE06 supercell at one k-point, with the atoms held where r²SCAN left them after a search in PBEsol, and corrected for its size", "program": "VASP 6.6.1, with our DFT code for the band gap and the permittivities, and pydefect 0.10.1 for the correction"}, "notes": ["Charges from +1 to −1 were calculated, in a supercell of 112 atoms whose images lie 10.7 Å apart. There, at one mean-value k-point, away from Γ, VASP relaxed ten defect structures with PBEsol, and then, with r²SCAN, the best at each charge that the defect held. A relaxation stops, often at its first step in the second functional, once it is predicted to gain under 4 meV more in the first or 8 meV in the second, and that gain is counted. One that runs out of steps may have up to 50 meV left. The size correction (after Kumagai and Oba) uses a static permittivity of 8.7 to 11.4 by axis.", "Only the nearest neighbours are listed, so longer bonds may be left out.", "The remaining notes are on the crystal's structure and ground state.", "The gap of a halide in r²SCAN is typically 25 to 35% too narrow, by our tests."], "caution": "Some of these results are doubtful; see the notes after them.", "values": {"host_band_gap_eV": 6.28, "stable_charges": [1, 0, -1], "transition_levels": [{"charges": "+1/0", "above_valence_band_eV": 0.93, "below_conduction_band_eV": 5.35}, {"charges": "0/-1", "above_valence_band_eV": 3.03, "below_conduction_band_eV": 3.24}]}, "structure": {"cell": {"a": 5.304, "b": 13.34, "c": 5.34}, "sites": [["Ba", "4d", 0.2362, 0.1008, 0.25], ["Ge", "4d", 0.1994, 0.8234, 0.25], ["O", "4c", 0.941, 0.25, 0], ["F", "4d", 0.0809, 0.4093, 0.25], ["F", "4d", 0.4902, 0.2689, 0.25], ["F", "8e", 0.321, 0.5837, 0.517]], "relaxed_in": "r²SCAN", "starting_structure": "a guess, made by putting other elements into another crystal's structure, and relaxing or resizing it with learned potentials"}, "ground_state": {"method": "r²SCAN", "program": "our DFT code", "energy_above_hull_meV_per_atom": 0, "magnetic_order": "none"}, "notes_on_the_results": {"notes": ["VASP then ran HSE06 on three of the defect's structures and on the perfect cell, with the atoms held. Those are the states that were stable in r²SCAN or might become so, and the hybrid hasn't tested any other charge. The valence-band top is the perfect cell's highest level, moved by r²SCAN's step from its k-point to the true top, and the gap of 6.3 eV is HSE06's by our DFT code.", "As the Fermi level rises through the gap, the defect's charge goes from +1 to 0, then −1. (+1/0) lies 0.93 eV above the valence-band top and 5.35 eV below the conduction-band bottom. (0/−1) lies 3.03 eV above the valence-band top and 3.24 eV below the conduction-band bottom.", "Counting from the valence-band top, the study from r²SCAN's energies, in the same gap, has (+1/0) at 0.68 eV; (0/−1) at 3.12 eV.", "At a charge of −1, it has 2 Ge at 1.79 Å, where O had 2 Ge at 1.81 Å. At a charge of 0, with one unpaired electron and 82% of the atoms' spin on one N, it has 2 Ge at 1.88 Å, where O had 2 Ge at 1.81 Å. At a charge of +1, it has 1 F at 1.49 Å and 2 Ge at 1.86 to 1.95 Å, where O had 2 Ge at 1.81 Å, and lies 0.7 Å off the site, and one F atom has moved 1.0 Å off its site.", "In the study in r²SCAN, the last hole at a charge of +1 is bound hardly more deeply, if at all, than one that traps itself in the perfect crystal, which gains 1.08 eV with its self-interaction avoided. So it may belong or pass to the host, and that charge may not be stable. HSE06 often makes so wide a gap too narrow, by a few tenths of an eV or, in the widest, by over 2 eV, so levels may lie further from one edge or both than is given, and one just inside the true gap may be missed."], "on_the_method": {"known_error": "Only two deep acceptors' levels were checked, which were 0.06 and 0.13 eV deeper than measured."}}, "run_times": {"this_property": ["Our DFT code, r²SCAN single point (28 atoms, 36 k-points): 16 s on 4 vCPUs (AMD EPYC).", "Our DFT code, HSE06 single point with band energies (28 atoms, 18 k-points, bands at 2 k-points): 96 s on 16 vCPUs (Intel Xeon).", "Our DFT code, r²SCAN single point with band energies (28 atoms, 64 k-points, bands at 4 k-points): 31 s on 4 vCPUs (AMD EPYC).", "Our DFT code, r²SCAN DFPT Γ-point phonons, permittivity and Born charges with their ground state (28 atoms, 36 k-points, further k-points of its own for the field's response): 82 s on 16 vCPUs (Intel Xeon).", "pydefect, finite-size charge corrections, 11 runs: 2 to 3 s each on 4 vCPUs, summing to 29 s.", "Its runs, timed or not, include those on the perfect crystal, and the semilocal search for the defect's structures."]}}